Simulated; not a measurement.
{"formula": "NiCu3", "space_group": "R-3m", "property": "plasma frequency and Fermi velocity", "method": {"name": "r²SCAN", "program": "The DFT code and BoltzTraP2 26.3.1", "known_error": "In our tests on 28 metals, its plasma frequencies missed the measured ones by 13% in the median and were mostly too high, most of all in the magnets Fe and FeSn, at 1.7 and 2.6 times the measured."}, "notes": ["BoltzTraP2 interpolated the bands from 568 irreducible k-points. The sums over the Fermi surface are at 300 K, without spin–orbit coupling. The plasma frequency is Drude's, unscreened. All electrons are taken to have one mean free path λ, which isn't calculated. Correlations that make electrons heavier are left out."], "structure": {"cell": {"a": 7.968, "c": 2.438}, "sites": [["Ni", "3a", 0, 0, 0], ["Cu", "9e", 0.5, 0, 0]], "relaxed_in": "r²SCAN", "starting_structure": "a calculated one from the Alexandria database"}, "values": {"plasma_frequency_eV": 6.48, "rms_fermi_velocity_1e5_m_per_s": 6.17, "resistivity_times_mean_free_path_1e-16_ohm_m2": 7.41, "lowest_plasma_frequency_eV": 6.44, "highest_plasma_frequency_eV": 6.56, "resistivity_times_mean_free_path_along_best_axis_1e-16_ohm_m2": 6.49, "resistivity_times_mean_free_path_along_worst_axis_1e-16_ohm_m2": 7.98}, "ground_state": {"method": "r²SCAN", "program": "dft", "energy_above_hull_meV_per_atom": 68, "magnetic_order": "none"}, "notes_on_the_results": {"notes": ["The plasma frequency is 6.44 eV in the ab plane and 6.56 along c, with a root mean square of 6.48. On their own k-mesh, these sums have 0.47 states per eV and atom at the Fermi level.", "The resistivity times λ is 7.98 × 10⁻¹⁶ Ω m² in the ab plane and 6.49 along c, with a harmonic mean of 7.41.", "The remaining notes are on the crystal's structure and ground state.", "Another structure of this formula, one built by analogy with a form of PdCu₃, in space group P4/mmm, lies 42 meV per atom below the crystal."]}, "run_times": {"this_property": ["r²SCAN single point with band energies, 3 runs (4 atoms, 1,024 k-points): from 11 s (bands at 226 k-points) to 14 s (bands at 320 k-points) on 4 vCPUs (AMD EPYC), summing to 37 s.", "BoltzTraP2, band interpolation and Boltzmann transport, 2 runs (4 atoms): 14 s (5 bands, 226 irreducible k-points) and 16 s (6 bands, 568 irreducible k-points) on 4 vCPUs (AMD EPYC).", "Together these used 4.5 vCPU-minutes."]}}